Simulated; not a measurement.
{"formula": "Sc3Pt2Au3", "space_group": "P-62m", "property": "orbital make-up of the electronic states", "method": {"name": "r²SCAN, with Löwdin's projections of the states", "program": "our DFT code", "known_error": "In our tests on 61 crystals, our DFT code and VASP agreed within 0.05 eV on a centre and 1 point on a share nine times in ten, but another choice of orbitals often changes a share by 10 to 60% of itself, and typically moves a centre by 0.1 eV, or by 0.3 for an early metal's d and 0.7 for a metal's p."}, "notes": ["Our DFT code projects the states on free atoms' orbitals, made orthogonal by Löwdin's method, and our own script averages over energy, so counts and shares are approximate.", "A shell's centre is the mean energy of the middle 80% of its filled states, over all its element's atoms, and its marks are the means around their 10% and 90% points. Its count includes its share of the bonds, so a formally empty shell has one too.", "Energies are from the Fermi level, and states are counted down to −12 eV, or −17 for Sc 3d. A shell may have gaps between its marks, so its centre is a mean and needn't be a level. Weight in a distant band can pull a mark far out, and the centre too.", "Densities of states are of both spins, and are converged to about 5%, except beside narrow peaks and in dips. Those at the Fermi level are averaged over about 0.1 eV, so beside a steep edge they take in its tail.", "The rest of the states lies in shells that aren't named, such as most elements' outer s, or in no orbital, as between the atoms. Most metals' empty p shells aren't projected on, so their neighbours' counts and shares take in part of that weight.", "The d shell of Sc is wide enough to take in part of the neighbours' states, so its weight in the filled states and at the Fermi level can be too high.", "These states are calculated without spin–orbit coupling, which would split Au 5d and Pt 5d."], "structure": {"cell": {"a": 7.199, "c": 3.295}, "sites": [["Sc", "3f", 0.406, 0, 0], ["Pt", "2d", "1/3", "2/3", 0.5], ["Au", "3g", 0.7713, 0, 0.5]], "relaxed_in": "r²SCAN", "starting_structure": "a calculated one from the Alexandria database"}, "values": {"filled_shells": {"Sc 3d": {"electrons_per_atom": 1.8, "centre_eV": -2.86, "lower_mark_eV": -5.7, "upper_mark_eV": -0.2}, "Pt 5d": {"electrons_per_atom": 9.0, "centre_eV": -3.73, "lower_mark_eV": -5.4, "upper_mark_eV": -2.4}, "Au 5d": {"electrons_per_atom": 9.7, "centre_eV": -4.77, "lower_mark_eV": -6.0, "upper_mark_eV": -3.0}}, "states_at_the_fermi_level_per_eV_per_atom": 0.71, "mean_states_per_eV_per_atom_in_ranges_from_the_fermi_level": {"−1.5 to 0 eV": 0.37, "−0.3 to 0 eV": 0.56, "0 to 0.3 eV": 0.46, "0 to 1.5 eV": 0.62}, "shares_at_the_fermi_level_percent": {"Sc 3d": 55, "Pt 5d": 6, "Au 5d": 4, "the rest": 35}, "states_at_the_fermi_level_per_eV_per_atom_of_its_element": {"Sc 3d": 1.04, "Pt 5d": 0.16, "Au 5d": 0.079}}, "ground_state": {"method": "r²SCAN", "program": "our DFT code", "energy_above_hull_meV_per_atom": 26, "magnetic_order": "none"}, "notes_on_the_results": {"notes": ["Within 1.5 eV of the Fermi level the density of states, per eV and atom and averaged over about 0.1 eV, is highest (0.92) at the upper end of that range. Within 1.5 eV of the Fermi level it is lowest (0.29) at −0.55 eV."]}, "run_times": {"this_property": ["Our DFT code, r²SCAN single point with density of states (8 atoms, 396 k-points, 2,420-point k-mesh for the density of states): 68 s on 4 vCPUs (AMD EPYC)."]}}